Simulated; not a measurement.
{"formula": "Cs4CuAuAs2", "space_group": "C2/m", "property": "orbital make-up of the electronic states", "method": {"name": "r²SCAN+rVV10, with Löwdin's projections of the states", "program": "our DFT code", "known_error": "In our tests on 61 crystals, our DFT code and VASP agreed within 0.05 eV on a centre and 1 point on a share nine times in ten, but another choice of orbitals often changes a share by 10 to 60% of itself, and typically moves a centre by 0.1 eV, or by 0.3 for an early metal's d and 0.7 for a metal's p."}, "notes": ["Our DFT code projects the states on free atoms' orbitals, made orthogonal by Löwdin's method, and our own script averages over energy, so counts and shares are approximate.", "A shell's centre is the mean energy of the middle 80% of its filled states, over all its element's atoms, and its marks are the means around their 10% and 90% points. Its count includes its share of the bonds, so a formally empty shell has one too.", "Energies are from the valence-band top, and states are counted down to −12 eV, or −17 for Cs 5p, As 4s and As 4p. A shell may have gaps between its marks, so its centre is a mean and needn't be a level. Weight in a distant band can pull a mark far out, and the centre too.", "The shares of the highest filled and the lowest empty state are means over any states that are degenerate with them. Those within 0.3 eV can differ, since a flatter band nearby can outweigh that state.", "The empty d shell of Cs isn't projected on, so the other atoms' shares take in part of that weight.", "These states are calculated without spin–orbit coupling, which would split Au 5d and Cs 5p."], "caution": "Some of these results are doubtful; see the notes after them.", "values": {"filled_shells": {"Cs 5p": {"electrons_per_atom": 5.9, "centre_eV": -10.0, "lower_mark_eV": -10.7, "upper_mark_eV": -9.4}, "Cu 3d": {"electrons_per_atom": 9.8, "centre_eV": -2.08, "lower_mark_eV": -2.8, "upper_mark_eV": -1.3}, "Au 5d": {"electrons_per_atom": 9.7, "centre_eV": -4.0, "lower_mark_eV": -4.6, "upper_mark_eV": -3.0}, "As 4s": {"electrons_per_atom": 1.8, "centre_eV": -10.03, "lower_mark_eV": -11.1, "upper_mark_eV": -6.8}, "As 4p": {"electrons_per_atom": 4.5, "centre_eV": -1.61, "lower_mark_eV": -4.2, "upper_mark_eV": -0.4}}, "shares_within_0.3_eV_of_the_valence_band_top_percent": {"As 4p": 67, "Cu 3d": 13, "Au 5d": 6, "the rest": 15}, "shares_within_0.3_eV_of_the_conduction_band_bottom_percent": {"As 4p": 6, "As 4s": 1, "the rest": 93}, "shares_of_the_highest_filled_state_percent": {"As 4p": 70, "Cu 3d": 12, "Au 5d": 6, "the rest": 13}, "shares_of_the_lowest_empty_state_percent": {"As 4p": 5, "As 4s": 1, "the rest": 93}}, "structure": {"cell": {"a": 7.751, "b": 11.065, "c": 6.418, "beta": 90.99}, "sites": [["Cs", "8j", 0.1533, 0.3305, 0.2522], ["Cu", "2a", 0, 0, 0], ["Au", "2c", 0, 0, 0.5], ["As", "4i", 0.2317, 0, 0.2338]], "relaxed_in": "r²SCAN+rVV10", "starting_structure": "a calculated one from the Open Quantum Materials Database"}, "ground_state": {"method": "r²SCAN+rVV10", "program": "our DFT code", "energy_above_hull_meV_per_atom": 0, "magnetic_order": "none"}, "notes_on_the_results": {"notes": ["The highest energy at which Cs 5p holds most of the states is −9.11 eV, and the next band begins 4.35 eV above that.", "The rest of the states lies in shells that aren't named, such as most elements' outer s, or in no orbital, as between the atoms. At the conduction-band bottom it is so large that the named shells are a poor description. Most metals' empty p shells aren't projected on, so their neighbours' counts and shares take in part of that weight.", "The remaining notes are on the crystal's structure and ground state.", "At its size, the gap in r²SCAN+rVV10 is typically 20 to 40% too narrow, by our tests, and can be under half the real one."]}, "run_times": {"this_property": ["Our DFT code, r²SCAN+rVV10 single point with density of states (8 atoms, 4×4×4 k-mesh, 9×9×9 k-mesh for the density of states): 35 s on 16 vCPUs (Intel Xeon)."]}}